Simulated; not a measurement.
{"fragment": "AlH2", "formula": "AlH2", "face": "η₂-CuAl(001)", "about": "Part of a network of reactions for the thermal atomic layer deposition of CuAl on itself. The slab was cut from the crystal at rev-vdW-DF2's lattice (a = 12.064, b = 4.085, c = 6.914 Å), and is 11.3 Å thick, with its lowest 70% of atoms held and Al and Cu outermost. That cell is monoclinic, with β = 124.9°. In rev-vdW-DF2 it had the lowest surface energy of 43 endings of 6 low-index faces that aren't polar, each in its smallest cell, at chemical potentials midway between those of the film's equilibria with its two neighbouring solids. In rev-vdW-DF2's tests of this slab with Cl, CO and an adatom, a finer k-mesh than the energies' moved an energy of adsorption by up to 0.02 eV (1.6%), a wider cell (where the site was the same) by 0.01 eV (1.1%), and more held layers by 0.05 eV (3.6%), where the percentages are of those energies' mean size. The film is taken to be this form of the crystal, though it may grow in another, or be amorphous.", "method": "Plane-wave PAW DFT. rev-vdW-DF2 made the structures and vibrations, from starts that learned potentials proposed, and r²SCAN+rVV10, optB88-vdW and RPBE are single points on those structures. optB88-vdW is close kin to rev-vdW-DF2, so their agreement shows little, and RPBE has no dispersion, so it binds large fragments too weakly. A star marks what is adsorbed. Each fragment is alone in its cell on a clean face, where a film that grows is crowded and rough. Energies are electronic, with no zero-point energy unless they say so. The slab is Al60Cu55, with its lowest 80 atoms held, in a cell of 1.23 nm² by 27.5 Å, with a dipole correction. Its k-mesh is 2×2 shifted for structures and 3×3 shifted for energies, which are extrapolated from a Gaussian smearing of 0.2 eV. Each energy had a search for lower electronic states. rev-vdW-DF2's also tested for a magnet, and the other methods have spin only where it found one. Free molecules and solids were relaxed in rev-vdW-DF2 too, in cells and meshes of their own, and each method has one cutoff for them and the slab. Atoms count as bonded within 1.22 times the sum of their covalent radii plus 0.1 Å, and hollows of different stacking aren't told apart. Wavenumbers are with the slab held still, so by the reduced mass the stretch of a bond to one of its atoms is too low, by up to about half where that atom is much the lighter.", "search": "The learned potential PET-MAD relaxed 32 starts, which were made by docking it at random sites. It then tried 16 changes to the lowest. Another learned potential relaxed 96 more starts. DFT relaxed 3 of the proposed structures.", "known_errors": ["Against 9 binding energies of H, O and small molecules on Ru, Rh and Ir, derived from measurements, the mean absolute error was 0.33 eV (29% of the mean size) in rev-vdW-DF2, 0.49 (43%) in r²SCAN+rVV10, 0.33 (29%) in optB88-vdW and 0.29 (25%) in RPBE. In rev-vdW-DF2, all of them were too strong. RPBE's error is mostly that of NH₃ and two alkanes, which it binds too weakly or not at all. In rev-vdW-DF2, 7 differences between them of over 0.2 eV (0.61 on average) were 25% off, and 100% had the right sign. So rev-vdW-DF2 missed our pass mark (0.2 eV and 25%, with differences under 50% off and 85% right in sign). Trends between faces are barely tested. No measured case had a halogen, a precursor or a large ligand, or was on Mo or a compound.", "In all 26 whole reactions that were checked against tabulated enthalpies (of metal halides, carbonyls and RuO₄), all four methods put the way from the gaseous precursor to the film too far uphill, by a mean 1.6 to 1.9 eV a molecule (47% to 57% of the mean size). Their spread doesn't show this error, and how it's shared among the steps is unknown.", "A random 75 early fragments were searched again, about three times as hard and from another seed. In rev-vdW-DF2 that found a state over 0.1 eV lower (3% of a mean formation energy) in 6 of them, by at most 0.8 eV. The larger ones among them had had about 50 to 65 starts on PET-MAD, where later ones have 112."], "first_starts_that_became_something_else_on_PET-MAD": {"AlH* + H*": 1}, "formation_energy_eV": {"reaction": "Al(solid) + H2(g) → AlH2*", "rev-vdW-DF2": -0.49, "r²SCAN+rVV10": -0.52, "optB88-vdW": -0.62, "RPBE": -0.18, "range": "0.44 eV, 97% of their mean size (0.13 eV without RPBE)", "signs": "agree"}, "in_rev-vdW-DF2": {"bonded": "Al to 3 Al and 2 Cu; H to 1 Al (×2)", "bonds_to_the_slab_Å": {"Al1–Al(s)": [2.57, 2.71, 2.86], "Al1–Cu(s)": [2.7, 2.71], "H2–Al(s)": [1.76], "H3–Al(s)": [1.81]}, "own_bonds_Å": {"Al1–H2": 1.72, "Al1–H3": 1.74}, "bader_charge_e": -0.73, "bader_charges_e": {"Al1": 0.94, "H2": -0.83, "H3": -0.84}, "work_function_eV": {"clean": 4.09, "with_it": 4.17}, "d_band_centre_of_the_bonded_atoms_when_clean_eV": -3.59, "largest_move_of_a_slab_atom_Å": 0.24, "wavenumbers_cm-1": "143 173 245 509 594 995 1105 1280 1375", "poses_and_their_eV_above_it_on_the_structures_mesh": [["Al to 3 Al and 2 Cu; H to 1 Al (×2)", 0.0], ["Al to 3 Al and 2 Cu; H to 1 Al", 0.01], ["Al to 3 Al and 2 Cu; H to 1 Al", 0.11]], "structure_Å": "Al1 0.00 0.00 1.53; H2 0.96 1.42 1.64; H3 1.37 -1.03 1.79; Cu(s) 0.14 -0.01 -1.17; Al(s) 1.33 2.03 0.03; Cu(s) -1.02 -1.90 -0.10; Al(s) 1.54 -1.73 0.13; Al(s) -2.13 0.39 0.15"}, "run_times": ["a search for a fragment's poses with the learned potential PET-MAD (118 atoms): 136 s on 16 vCPUs (Intel Xeon).", "relaxations with a learned potential, and not DFT (118 atoms): 11 s on one shared H100.", "rev-vdW-DF2 relaxation of a slab, 4 runs (115 to 118 atoms): 93 to 181 s each on 16 vCPUs (AMD EPYC, Intel Xeon).", "rev-vdW-DF2 single point on a slab, with a search for lower electronic states, 3 runs (115 to 118 atoms): 61 to 696 s each on 16 vCPUs (Intel Xeon).", "r²SCAN+rVV10 single point on a slab, with a search for lower electronic states, 2 runs (115 to 118 atoms): 171 to 305 s each on 16 vCPUs (AMD EPYC, Intel Xeon).", "optB88-vdW single point on a slab, with a search for lower electronic states, 2 runs (115 to 118 atoms): 85 to 266 s each on 16 vCPUs (AMD EPYC, Intel Xeon).", "RPBE single point on a slab, with a search for lower electronic states, 2 runs (115 to 118 atoms): 43 to 70 s each on 16 vCPUs (AMD EPYC).", "rev-vdW-DF2 force constants of an adsorbate by finite differences in the DFT code (118 atoms): 340 s on 16 vCPUs (AMD EPYC)."]}